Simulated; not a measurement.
{"formula": "CdGa2Cl8", "space_group": "C2/m", "property": "lattice thermal conductivity", "of": {"temperature_K": 600}, "method": {"name": "the phonons' Boltzmann equation with three-phonon, four-phonon and isotope scattering, and wave-like tunnelling between branches, on forces from r²SCAN+rVV10", "program": "The DFT code, phono3py 4.13 and FourPhonon 1.3, with our own scripts for the force constants", "known_error": "In our tests near 300 K, some in PBEsol, crystals that were too anharmonic for this method or had imaginary modes came out at 0.3 to 4 times the measured value."}, "notes": ["The crystal is taken as perfectly ordered, and any mixing of its elements on one kind of site, as in a solid solution, would usually lower the conductivity, and greatly if their masses differ widely.", "An element's sites are numbered in the order in which the structure lists them.", "Wavevectors q are in the reciprocal axes of the conventional cell.", "The remaining notes are on the crystal's structure and ground state.", "The gap of a halide in r²SCAN+rVV10 is typically 25 to 35% too narrow, by our tests."], "caution": "Some of these results are doubtful; see the notes after them.", "structure": {"cell": {"a": 12.774, "b": 7.568, "c": 6.077, "beta": 95.35}, "sites": [["Cd", "2a", 0, 0, 0], ["Ga", "4i", 0.1841, 0, 0.6317], ["Cl", "4i", 0.1767, 0, 0.268], ["Cl", "4i", 0.346, 0, 0.7528], ["Cl", "8j", 0.0931, 0.2247, 0.7509]], "relaxed_in": "r²SCAN+rVV10", "starting_structure": "a calculated one from the Open Quantum Materials Database"}, "values": {"conductivity_W_per_m_K": null}, "ground_state": {"method": "r²SCAN+rVV10", "program": "dft", "energy_above_hull_meV_per_atom": 9, "magnetic_order": "none"}, "notes_on_the_results": {"notes": ["The conductivity isn't settled, since at 600 K the calculated widths of its phonons are on average 17.3% of their frequencies, counting none as over 100%, and we trust this perturbation theory only up to 8%. Without four-phonon scattering, whose calculated rates are unsure once they are so high, the mean width would be 8.8%. The fitted force constants give no imaginary phonon.", "Much of the heat would pass by tunnelling between modes, which this method overestimates in a crystal of weakly bound layers, chains or molecules. The solution itself came to 0.35 W/(m K), as a mean over directions. That and the figures below may be far off, and count as no values. In our tests, crystals that were too anharmonic mostly came out at 0.4 to 0.9 times their measured conductivities, but CuI at 4 times. The force constants were fitted to the forces in 128 randomly displaced supercells, with Born charges found by perturbation theory with r²SCAN.", "By direction, the solution came to 0.38 W/(m K) along a, 0.21 along b and 0.48 along c, and its principal values are 0.21, 0.36 and 0.49. The lowest lies along b. The lowest isn't settled, since much of it is tunnelling between modes, which this method overestimates across weakly bound layers or chains. The middle principal value, 0.36, may be too high, since 64% of it is tunnelling between modes, which this method overestimates across weakly bound chains or molecules.", "The heat capacity is 1.53 MJ/(m³ K). In displacements as large as classical thermal motion's, the cubic forces are 29% of the harmonic ones. The strongest bonds set that figure, which says little of a loosely held atom. Over all the modes, most of which carry little heat, the phonons' widths are on average 17.3% of their frequencies, and would be 8.8% without four-phonon scattering. Four-phonon collisions make 33% of the scattering of those that carry the heat.", "Half of the heat is carried by phonons below 24 cm⁻¹, and nine tenths below 109, in a spectrum that reaches 435 and whose widest gap runs from 243 to 330. Half is carried by free paths of over 2.6 nm, in modes that hold 1.1% of the heat capacity. Half is carried by phonons that are faster than 1.5 km/s, and half by those that live longer than 1.6 ps. These medians follow whichever modes still carry the heat, so more scattering can raise them.", "By frequency, in steps of 25 cm⁻¹ from zero, the shares of the heat are 51, 29, 5, 4, 2, 1, 1, 2 and 1%, with 5% above 225. By branch, counted from the lowest at each wavevector, the first 6 carry 23, 29, 26, 2, 1 and 1%, and the other 27 together 19%.", "These are the 8 modes with the largest shares of the heat on this mesh of 990 wavevectors, each with its number of equivalent wavevectors, its frequency, speed and lifetime, and their joint share: branch 3 at q = (0, 0, 1/11), ×2, 17 cm⁻¹, 3.3 km/s, 7.7 ps, 3.0%; branch 3 at q = (0, 1/9, 1/11), ×4, 19 cm⁻¹, 3.0 km/s, 4.3 ps, 2.4%; branch 1 at q = (1/5, 0, 0), ×2, 7 cm⁻¹, 2.1 km/s, 13 ps, 2.2%; branch 2 at q = (0, 0, 1/11), ×2, 8 cm⁻¹, 1.8 km/s, 15 ps, 1.7%; branch 3 at q = (1/5, 0, 0), ×2, 13 cm⁻¹, 2.6 km/s, 6.5 ps, 1.7%; branch 2 at q = (1/5, 1/9, 0), ×4, 10 cm⁻¹, 1.6 km/s, 8.3 ps, 1.4%; branch 2 at q = (1/5, 1/9, −1/11), ×4, 13 cm⁻¹, 1.9 km/s, 6.4 ps, 1.3%; branch 2 at q = (1/5, 0, −1/11), ×2, 12 cm⁻¹, 2.0 km/s, 9.3 ps, 1.2%. The modes nearest Γ also stand for the longer waves that the mesh misses, so their shares, and those of the lowest frequencies, depend on the mesh. The four-phonon rates are sampled at random, so the lifetime and share of a mode that is scattered mostly that way can be far off.", "It would be 25% higher without four-phonon scattering, the same with one isotope of each element, and the same by relaxation times, which treat every collision as resisting the flow. Tunnelling between modes gives 58% of it, or 0.21 W/(m K), which is left out of the shares of the heat above. Our own correction for the longest sound waves, which phono3py's mesh samples poorly, gives 5% of the conductivity. In grains of 100 nm, whose walls scatter every phonon, it is 0.34 W/(m K), or 97% as much. That includes 0.21 W/(m K) of tunnelling, which was calculated again with the walls' scattering added to the modes' widths. Of the heat in those grains, tunnelling aside, half is carried below 26 cm⁻¹ and nine tenths below 118, and the lowest three branches carry 76%. Tunnelling isn't calculated again for the mean values without four-phonon scattering and with one isotope of each element, but is held at 0.21 W/(m K).", "By the fitted force constants, the lowest optical mode at Γ is 47 cm⁻¹, moving the atoms mostly along b, with 58% of its kinetic energy on Cd, 30% on Cl (14% on Cl3 and 12% on Cl2) and 12% on Ga; and the lowest mode of the waves that double the cell, at q = (1/2, 1/2, 0), is 17 cm⁻¹, with 50% of its kinetic energy on Cl (28% on Cl3 and 11% on Cl2), 26% on Ga and 24% on Cd. Under 40 cm⁻¹ the fit can be off by tens of cm⁻¹, and can hide a weak instability. A mode can be low because its atoms are heavy, so these shares needn't show which atom is held most loosely.", "At 600 K its phonons are strongly damped. Heat then also shifts their frequencies, which is left out, and can change the value by a third or more.", "A separate calculation of its harmonic spectrum, by frozen waves, found no imaginary mode at its own wavevectors.", "The remaining notes are on the crystal's structure and ground state.", "The crystal lies 9 meV per atom above another structure of this formula, one from the Materials Project in space group Pc."]}, "run_times": {"this_property": ["Drawing of randomly displaced supercells: 1 s on 4 vCPUs (AMD EPYC).", "r²SCAN+rVV10 single point, 112 runs: from 4 s (55 atoms, 2 k-points) to 22 s (55 atoms, 2×2×2 k-mesh) on 16 vCPUs, summing to 14 min.", "r²SCAN+rVV10 single point, 20 runs: from 10 s to 28 s (both of those: 33 atoms, 4 k-points) on 4 vCPUs, summing to 6.6 min.", "r²SCAN DFPT permittivity and Born charges with their ground state (11 atoms, 30 k-points, further k-points of its own for the field's response): 11 s on 16 vCPUs (AMD EPYC).", "phono3py and FourPhonon, phonon Boltzmann transport with three-phonon scattering and randomly sampled four-phonon processes, after a fit of force constants to given forces (11 atoms, 990 three-phonon q-points): 7.1 min on 16 vCPUs (Intel Xeon).", "Together these used 6.2 vCPU-hours."]}}